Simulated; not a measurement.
{"material": "amorphous Al₀.₇B₀.₃O₁.₅ on GaN", "family": "amorphous insulators on GaN and silicon carbide", "design": {"channel": "GaN", "host": "Al", "guest": "B", "share": 0.3, "nitrogen": 0}, "what": "one cell of amorphous Al₀.₇B₀.₃O₁.₅", "formula": "Al35B15O75", "method": "Quenched from the melt with the learned potential PET-MAD, which also gave the vibrations, and relaxed with its cell in r²SCAN (our DFT code). The gap with vibrations is from one snapshot, so its difference from the gap at rest is noisy. A gap is at Γ. It passes over one filled level for every 20 anions, and up to as many empty ones that are spread over fewer than ten atoms. The optical permittivity is from r²SCAN in VASP.", "check_against_measurements": {"summary": "Barriers for holes were compared with 18 photoemission values from three groups, mostly of simple oxides on GaN. A change of insulator within one group's values was 0.63 eV off, against 1.03 eV for predicting no change, but among the metal oxides alone it was hardly better than predicting no change. Barriers for electrons failed the same check (1.6 eV off, no better than no change), and oxynitrides, the interface's own dipole and the other properties are unchecked.", "properties": {"barrier for holes": {"bar": "missed, with an error in a change of 0.63 eV, where 0.5 was allowed and predicting no change gives 1.03", "least_change_taken_as_resolved": "0.65 eV"}}, "failed": {"barrier for electrons": "an error in a change of 1.63 eV, against a bar of 0.50 and 1.60 for predicting no change"}}, "known_limit": "Against 12 measured cases on GaN and SiC, ten of this method's conduction edges were within about 0.8 eV, as often high as low. MgO's was about 3 eV too low, and that of an oxide of Al and Ti 1.5 eV too high. So a change in the barrier for electrons between insulators was no better than predicting none.", "caveats": ["By our own rule, a cell is partly crystallised if its cations' strongest Bragg peak is over half a perfect crystal's. Glassy ones have 0.15 to 0.4 of it, and some lie between.", "The hybrid's gaps of these glasses can miss those of real films by about 2 eV either way. Silica's is 9.9 eV against a measured 8.9 (Afanas'ev and Stesmans, 2000), and MgO's barriers on GaN are 2.3 eV for holes and 0.1 for electrons, against a measured 1.2 and 2.8 (Supardan and colleagues, 2019)."], "quench_ps": 14.1, "partly_crystallised": false, "density_g_cm3": 2.583, "optical_permittivity_zz": 2.48, "gap_ev": {"r2scan": 4.762, "hse06": 5.893, "dielectric_dependent_pbe0": 8.201, "dielectric_dependent_pbe0_with_vibrations": 7.724}, "cations": {"Al": {"anions_around": 4.514, "median_bond_angstrom": 1.814}, "B": {"anions_around": 3.267, "median_bond_angstrom": 1.4}}, "largest_force_left_ev_angstrom": 0.025, "structure_from_learned_potential": {"lattice_angstrom": [[11.555, 0.0, 0.0], [0.0, 11.555, 0.0], [0.0, 0.0, 11.555]], "sites_fractional": [["Al", 0.9985, 0.5773, 0.9881], ["O", 0.6096, 0.2562, 0.9421], ["O", 0.9816, 0.6172, 0.2851], ["O", 0.6152, 0.3896, 0.2836], ["Al", 0.8691, 0.5205, 0.2305], ["Al", 0.9835, 0.2947, 0.6187], ["O", 0.9162, 0.268, 0.7521], ["B", 0.5544, 0.3884, 0.6409], ["Al", 0.5131, 0.3526, 0.3879], ["Al", 0.8286, 0.4222, 0.4664], ["B", 0.2513, 0.0859, 0.073], ["O", 0.7466, 0.5245, 0.5395], ["O", 0.9295, 0.4896, 0.0948], ["O", 0.9885, 0.2217, 0.1986], ["O", 0.0786, 0.8171, 0.8141], ["Al", 0.9953, 0.941, 0.841], ["Al", 0.5677, 0.5968, 0.0033], ["O", 0.2362, 0.9061, 0.3854], ["Al", 0.8429, 0.255, 0.2398], ["Al", 0.2812, 0.5906, 0.9942], ["O", 0.8694, 0.8687, 0.783], ["B", 0.6283, 0.4911, 0.2209], ["O", 0.7908, 0.9091, 0.3233], ["O", 0.154, 0.2648, 0.8209], ["O", 0.2269, 0.7462, 0.6341], ["O", 0.5572, 0.7154, 0.1152], ["O", 0.9682, 0.2144, 0.9749], ["B", 0.576, 0.6874, 0.2347], ["O", 0.2484, 0.4969, 0.8506], ["O", 0.5982, 0.7688, 0.3118], ["B", 0.2708, 0.3778, 0.3448], ["O", 0.9173, 0.6388, 0.8761], ["O", 0.1996, 0.3815, 0.4336], ["Al", 0.2831, 0.8029, 0.2737], ["O", 0.0646, 0.1999, 0.5431], ["O", 0.968, 0.4904, 0.479], ["O", 0.2281, 0.3211, 0.24], ["O", 0.3762, 0.8691, 0.7964], ["O", 0.4703, 0.2119, 0.3956], ["Al", 0.7699, 0.2383, 0.6894], ["B", 0.2723, 0.9802, 0.4752], ["O", 0.7366, 0.9039, 0.0442], ["O", 0.8384, 0.3019, 0.5594], ["B", 0.4339, 0.764, 0.0952], ["Al", 0.9107, 0.3625, 0.9973], ["Al", 0.7811, 0.5697, 0.8419], ["B", 0.2596, 0.3672, 0.1271], ["Al", 0.1291, 0.1969, 0.2442], ["Al", 0.49, 0.07, 0.413], ["B", 0.6611, 0.9361, 0.5608], ["O", 0.0263, 0.6834, 0.6395], ["O", 0.3767, 0.4292, 0.3348], ["O", 0.7542, 0.0966, 0.7246], ["O", 0.7776, 0.9134, 0.5673], ["O", 0.1415, 0.094, 0.1263], ["O", 0.1326, 0.8206, 0.2275], ["Al", 0.7449, 0.9499, 0.7457], ["O", 0.937, 0.7491, 0.0915], ["O", 0.8078, 0.6436, 0.6956], ["Al", 0.1146, 0.4689, 0.5174], ["Al", 0.5071, 0.9614, 0.7783], ["O", 0.5267, 0.5779, 0.2581], ["O", 0.1564, 0.1311, 0.3716], ["O", 0.7263, 0.5663, 0.2329], ["O", 0.0123, 0.7988, 0.4341], ["Al", 0.0192, 0.1887, 0.8337], ["Al", 0.9892, 0.102, 0.0822], ["O", 0.3547, 0.6717, 0.1092], ["Al", 0.0542, 0.7022, 0.1719], ["Al", 0.941, 0.7317, 0.756], ["O", 0.0246, 0.4419, 0.9125], ["O", 0.9159, 0.9997, 0.1811], ["O", 0.8406, 0.7007, 0.4945], ["O", 0.9588, 0.9938, 0.3842], ["B", 0.3743, 0.7982, 0.8943], ["O", 0.2814, 0.7242, 0.8926], ["B", 0.8665, 0.0201, 0.2972], ["O", 0.7972, 0.304, 0.1003], ["Al", 0.5322, 0.2298, 0.8205], ["Al", 0.87, 0.8621, 0.4525], ["O", 0.4867, 0.457, 0.7087], ["B", 0.7932, 0.6237, 0.577], ["B", 0.1354, 0.6877, 0.594], ["O", 0.1289, 0.6253, 0.0534], ["O", 0.3396, 0.0851, 0.1491], ["Al", 0.6835, 0.359, 0.013], ["O", 0.536, 0.0109, 0.2759], ["Al", 0.986, 0.646, 0.4419], ["Al", 0.2747, 0.2282, 0.907], ["O", 0.6595, 0.6304, 0.8947], ["Al", 0.8805, 0.8871, 0.0767], ["O", 0.8526, 0.3885, 0.3183], ["Al", 0.3707, 0.5654, 0.24], ["O", 0.3966, 0.8558, 0.1753], ["O", 0.4757, 0.1023, 0.7727], ["O", 0.6111, 0.9772, 0.4635], ["O", 0.6094, 0.4727, 0.0885], ["Al", 0.0829, 0.9056, 0.353], ["O", 0.6044, 0.9163, 0.6624], ["O", 0.5546, 0.0008, 0.0352], ["Al", 0.6405, 0.9114, 0.3223], ["O", 0.2618, 0.0858, 0.9563], ["O", 0.4492, 0.8077, 0.9793], ["O", 0.5559, 0.3899, 0.5265], ["O", 0.2979, 0.4774, 0.125], ["B", 0.131, 0.1238, 0.4872], ["O", 0.9695, 0.9763, 0.9849], ["O", 0.0856, 0.4126, 0.6566], ["O", 0.6378, 0.933, 0.8646], ["Al", 0.3988, 0.4556, 0.8292], ["O", 0.6243, 0.3022, 0.704], ["O", 0.3834, 0.0003, 0.4909], ["Al", 0.2214, 0.8009, 0.7711], ["O", 0.1827, 0.0281, 0.5398], ["O", 0.3045, 0.6672, 0.325], ["O", 0.1439, 0.6164, 0.4965], ["O", 0.0418, 0.0591, 0.7719], ["Al", 0.1281, 0.4148, 0.807], ["O", 0.7888, 0.4272, 0.9115], ["B", 0.6447, 0.9456, 0.9862], ["Al", 0.46, 0.9985, 0.1473], ["O", 0.3951, 0.3032, 0.8515], ["O", 0.2397, 0.3, 0.0383], ["O", 0.4342, 0.5508, 0.9421], ["O", 0.804, 0.1243, 0.305]]}, "structure_after_r2scan": {"lattice_angstrom": [[11.266, 0.462, 0.328], [0.462, 11.32, 0.072], [0.328, 0.072, 11.656]], "sites_fractional": [["Al", 0.9991, 0.6014, 0.0022], ["O", 0.626, 0.2547, 0.9295], ["O", 0.981, 0.6248, 0.2952], ["O", 0.6299, 0.3708, 0.2664], ["Al", 0.8678, 0.5392, 0.2378], ["Al", 0.9936, 0.2985, 0.625], ["O", 0.9259, 0.2542, 0.7551], ["B", 0.5608, 0.4011, 0.6155], ["Al", 0.5221, 0.3444, 0.3798], ["Al", 0.8272, 0.4376, 0.4792], ["B", 0.2467, 0.0787, 0.0675], ["O", 0.7413, 0.5457, 0.5585], ["O", 0.9281, 0.5011, 0.1013], ["O", 0.9721, 0.2314, 0.2084], ["O", 0.0783, 0.8063, 0.821], ["Al", 0.9988, 0.9437, 0.8471], ["Al", 0.5499, 0.5946, 0.9962], ["O", 0.2528, 0.8753, 0.3952], ["Al", 0.8121, 0.2791, 0.2479], ["Al", 0.2896, 0.5769, 0.98], ["O", 0.8744, 0.8905, 0.7791], ["B", 0.6173, 0.4808, 0.2075], ["O", 0.7775, 0.9174, 0.3336], ["O", 0.1773, 0.2578, 0.8201], ["O", 0.2377, 0.7363, 0.6376], ["O", 0.5733, 0.7129, 0.1133], ["O", 0.9778, 0.2232, 0.976], ["B", 0.6029, 0.667, 0.2298], ["O", 0.2494, 0.5059, 0.8343], ["O", 0.6037, 0.7508, 0.3127], ["B", 0.2716, 0.3641, 0.3271], ["O", 0.9121, 0.6542, 0.8866], ["O", 0.1968, 0.3702, 0.418], ["Al", 0.2703, 0.7982, 0.2671], ["O", 0.0745, 0.2039, 0.5344], ["O", 0.9714, 0.4984, 0.4889], ["O", 0.2322, 0.3088, 0.2253], ["O", 0.3707, 0.8694, 0.8013], ["O", 0.4681, 0.2111, 0.412], ["Al", 0.7764, 0.2529, 0.6977], ["B", 0.2571, 0.9579, 0.4796], ["O", 0.7516, 0.8867, 0.041], ["O", 0.8478, 0.3135, 0.5702], ["B", 0.4502, 0.7556, 0.0941], ["Al", 0.9187, 0.3769, 0.0023], ["Al", 0.7828, 0.5846, 0.8494], ["B", 0.2801, 0.3456, 0.1084], ["Al", 0.1197, 0.1965, 0.2373], ["Al", 0.4684, 0.0641, 0.4265], ["B", 0.6443, 0.9413, 0.5757], ["O", 0.0309, 0.6893, 0.6386], ["O", 0.3778, 0.4159, 0.3162], ["O", 0.7157, 0.1218, 0.7407], ["O", 0.7662, 0.9371, 0.5793], ["O", 0.1309, 0.0984, 0.1181], ["O", 0.1227, 0.8457, 0.2312], ["Al", 0.7376, 0.9664, 0.7492], ["O", 0.9588, 0.7435, 0.0999], ["O", 0.8118, 0.6604, 0.7059], ["Al", 0.1232, 0.4651, 0.5174], ["Al", 0.4976, 0.9578, 0.8107], ["O", 0.5183, 0.567, 0.2564], ["O", 0.1406, 0.1047, 0.3567], ["O", 0.7097, 0.5747, 0.2195], ["O", 0.0127, 0.8093, 0.4387], ["Al", 0.0438, 0.185, 0.84], ["Al", 0.9759, 0.1122, 0.0876], ["O", 0.3911, 0.6472, 0.0862], ["Al", 0.0839, 0.6968, 0.1881], ["Al", 0.9434, 0.7403, 0.7612], ["O", 0.0329, 0.4521, 0.9179], ["O", 0.8993, 0.0103, 0.186], ["O", 0.8355, 0.7182, 0.5049], ["O", 0.9365, 0.0097, 0.3904], ["B", 0.372, 0.7989, 0.9009], ["O", 0.2854, 0.7229, 0.8998], ["B", 0.8458, 0.0356, 0.3027], ["O", 0.7973, 0.3145, 0.0986], ["Al", 0.5559, 0.2239, 0.8091], ["Al", 0.8637, 0.8791, 0.4587], ["O", 0.4698, 0.4743, 0.6597], ["B", 0.7911, 0.6423, 0.5911], ["B", 0.1464, 0.6843, 0.5954], ["O", 0.1435, 0.6181, 0.054], ["O", 0.3263, 0.0746, 0.1517], ["Al", 0.6885, 0.3573, 0.0016], ["O", 0.512, 0.9947, 0.2935], ["Al", 0.9893, 0.6559, 0.4504], ["Al", 0.3172, 0.1987, 0.8842], ["O", 0.6467, 0.6414, 0.8923], ["Al", 0.8916, 0.888, 0.0878], ["O", 0.8434, 0.4117, 0.3292], ["Al", 0.3677, 0.5486, 0.2153], ["O", 0.3932, 0.8379, 0.178], ["O", 0.4557, 0.1057, 0.8177], ["O", 0.5852, 0.9558, 0.4787], ["O", 0.5995, 0.4684, 0.083], ["Al", 0.0813, 0.9273, 0.3668], ["O", 0.5902, 0.933, 0.6817], ["O", 0.5614, 0.9928, 0.0575], ["Al", 0.6281, 0.8929, 0.3363], ["O", 0.2687, 0.0644, 0.9539], ["O", 0.451, 0.813, 0.9785], ["O", 0.5894, 0.3879, 0.5017], ["O", 0.3134, 0.4579, 0.1045], ["B", 0.1139, 0.1112, 0.4745], ["O", 0.9685, 0.9825, 0.99], ["O", 0.0956, 0.4076, 0.6585], ["O", 0.6402, 0.935, 0.8763], ["Al", 0.403, 0.4597, 0.7959], ["O", 0.6269, 0.3254, 0.6958], ["O", 0.349, 0.0132, 0.5077], ["Al", 0.2269, 0.7932, 0.7736], ["O", 0.1384, 0.9954, 0.5197], ["O", 0.2446, 0.6487, 0.2627], ["O", 0.1595, 0.6125, 0.4972], ["O", 0.0702, 0.0504, 0.7791], ["Al", 0.1391, 0.4124, 0.8088], ["O", 0.7952, 0.4353, 0.9096], ["B", 0.6537, 0.9371, 0.9967], ["Al", 0.4524, 0.9847, 0.161], ["O", 0.4119, 0.3091, 0.8218], ["O", 0.2785, 0.2742, 0.0229], ["O", 0.4425, 0.5359, 0.913], ["O", 0.7763, 0.1437, 0.3109]]}, "run_times": ["r²SCAN and HSE06 on the channel's crystal in our DFT code (4 atoms): 11 s on 16 vCPUs (Intel Xeon).", "melt, quench and vibrations of the glass with PET-MAD, 6 runs (125 atoms): 1,975 to 2,068 s each on 4 vCPUs (AMD EPYC).", "r²SCAN relaxation of the glass in our DFT code, 6 runs (125 atoms): 173 to 475 s each on 16 vCPUs (AMD EPYC, Intel Xeon).", "levels of the glass in our DFT code, once with HSE06 and twice with dielectric-dependent PBE0, 6 runs (125 atoms): 209 to 806 s each on 16 vCPUs (AMD EPYC).", "melt and quench of the insulator on the channel with PET-MAD, 10 runs (312 atoms): 1,537 to 1,995 s each on 16 vCPUs (AMD EPYC).", "r²SCAN relaxation of the stack in our DFT code, 10 runs (402 atoms): 448 to 1,365 s each on 16 vCPUs (AMD EPYC, Intel Xeon)."]}